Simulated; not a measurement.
{"formula": "BiF5", "space_group": "I4/m", "property": "pair of antisites", "of": {"defect": "Bi and F on each other's sites", "ends_as": "another defect, in which an exchanged atom lies far from the site that it was given", "charge": 0}, "method": {"name": "r²SCAN+rVV10 supercell, relaxed in a fixed cell", "program": "dft", "known_error": "It wasn't checked against measurement; in our tests larger cells changed it by up to 0.52 eV, and may change it by more where the two atoms aren't neighbours or leave their sites."}, "notes": ["Two nearby atoms of unlike elements, from among Bi and F, were exchanged in a supercell of 66 atoms that repeats every 10.2 Å, and all atoms were relaxed in the fixed cell.", "Only the neutral defect was calculated, though in a crystal with a gap a charged one may cost less.", "An element's sites are numbered in the order in which the structure lists them.", "The values leave out spin–orbit coupling.", "The remaining notes are on the crystal's structure and ground state.", "The gap of a halide in r²SCAN+rVV10 is typically 25 to 35% too narrow, by our tests."], "caution": "The crystal's structure or ground state is in some doubt; see the notes after the results.", "values": {"energy_to_exchange_two_nearby_atoms_eV": 2.27}, "structure": {"cell": {"a": 6.29, "c": 4.26}, "sites": [["Bi", "2a", 0, 0, 0], ["F", "2b", 0, 0, 0.5], ["F", "8h", 0.1019, 0.2955, 0]], "relaxed_in": "r²SCAN+rVV10", "starting_structure": "a measured one from the Crystallography Open Database"}, "ground_state": {"method": "r²SCAN+rVV10", "program": "dft", "energy_above_hull_meV_per_atom": 0, "magnetic_order": "none"}, "notes_on_the_results": {"notes": ["The cheapest pair is Bi–F2 (1.97 Å), whose exchange takes 2.27 eV.", "The exchanged F ends 2.1 Å from the site that it was given, so the energy is that of what the swap turns into, and not of a plain pair of antisites. The distances that shorten by 0.4 Å or more, to under 3.6 Å, are 2 Bi–F from 2.78 to 2.01 Å, 2 Bi–F from 2.90 to 2.35 Å, 1 F–F from 1.97 to 1.40 Å, 1 Bi–F from 4.93 to 3.07 Å, 1 F–F from 3.53 to 2.40 Å, 2 F–F from 2.94 to 2.48 Å and 6 more, which may include new bonds. In all, 2 F and 1 Bi move by 0.7 to 2.1 Å.", "The crystal's gap in r²SCAN+rVV10 is 2.74 eV, and the swap leaves 10.0 electrons in it, about 0.7 eV above the valence band, and 2.0 electrons in it, about 1.2 eV above the valence band. Further filled levels lie up to about 0.3 eV above the valence band.", "A learned potential (PET-OMat) gave DFT its first guess. It also pushed the atoms around this pair to look for other minima, and the lowest that it reached in that way led DFT to the form that counts. Also relaxed: Bi–F2 (1.97 Å) from its first guess, 0.04 eV higher. A further pair was relaxed only with that potential, which can't rule out Bi–F1 (2.13 Å).", "The remaining notes are on the crystal's structure and ground state.", "Its volume ends 8% smaller than in the measured structure from which it began. The calculation leaves out thermal and zero-point expansion.", "Learned potentials relaxed some other structures of this formula and put them higher, and DFT didn't calculate them, so one may still be lower."]}, "run_times": {"this_property": ["The learned potential PET-OMat, relaxations of a supercell with an antisite pair (66 atoms, 2 defect positions): 90 s on 16 vCPUs (Intel Xeon).", "r²SCAN+rVV10 relaxation in a fixed cell, 3 runs (66 atoms, 8 k-points): from 28 s (7 steps) to 44 s (10 steps) on 16 vCPUs (AMD EPYC), summing to 1.8 min.", "r²SCAN+rVV10 single point, 6 runs (66 atoms): from 26 s (8 k-points, spin-polarised) to 48 s (3×3×3 k-mesh) on 16 vCPUs (AMD EPYC), summing to 3.3 min.", "r²SCAN+rVV10 single point, 2 runs (6 atoms): 7 s (88 k-points) and 13 s (297 k-points) on 4 vCPUs (AMD EPYC).", "Together these used 1.8 vCPU-hours.", "Its runs, timed or not, include those on the perfect crystal."]}}